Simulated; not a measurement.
{"formula": "Au3Sn2Bi", "space_group": "P2_1/m", "property": "Mössbauer parameters", "of": {"nucleus": "119Sn"}, "method": {"name": "r²SCAN", "program": "dft", "known_error": "In our tests its isomer shifts missed 27 measured ones by 0.12 mm/s on average, and its splittings were typically a quarter off, and too large for tin(II)."}, "notes": ["The parameters are for atoms at rest. Velocities are for the γ ray of 23.87 keV. The splitting has the sign of eQVzz, for the excited level's tabulated quadrupole moment Q of −132 mb (Stone, IAEA, INDC(NDS)-0833, 2021). A site's number counts its element's sites in the structure's order.", "The isomer shift is against CaSnO₃ or SnO₂, from the density at the nucleus by a straight line that is fitted to the measured shifts of 27 sites. How well it ranks similar crystals hasn't been tested.", "Spin–orbit coupling is left out, which can move the gradients at and beside Au, Sn and Bi. In our tests it moved some heavy elements' by next to nothing, and Bi's in Bi₂Se₃ by over half."], "values": {"sites": {"Sn1": {"isomer_shift_mm_per_s": 2.43, "quadrupole_splitting_mm_per_s": -0.14, "Vzz_1e21_V_per_m2": 1.62, "asymmetry": 0.28, "Vzz_axis": "at 66° to its shortest bond (to Au)"}, "Sn2": {"isomer_shift_mm_per_s": 2.33, "quadrupole_splitting_mm_per_s": -0.32, "Vzz_1e21_V_per_m2": 3.75, "asymmetry": 0.34, "Vzz_axis": "at 56° to its shortest bond (to Au)"}}, "mean_isomer_shift_mm_per_s": 2.38}, "structure": {"cell": {"a": 7.425, "b": 4.237, "c": 9.459, "beta": 105.64}, "sites": [["Au", "2e", 0.1395, 0.25, 0.1514], ["Au", "2e", 0.268, 0.25, 0.511], ["Au", "2e", 0.37, 0.25, 0.8313], ["Sn", "2e", 0.5127, 0.25, 0.3306], ["Sn", "2e", 0.7446, 0.25, 0.0078], ["Bi", "2e", 0.9632, 0.25, 0.6603]], "relaxed_in": "r²SCAN", "starting_structure": "a calculated one from the Alexandria database"}, "ground_state": {"method": "r²SCAN", "program": "dft", "energy_above_hull_meV_per_atom": 45, "magnetic_order": "none"}, "notes_on_the_results": {"notes": ["At Sn1, a coarser mesh of k-points changes the quadrupole splitting by 0.02 mm/s.", "At Sn2, a coarser mesh of k-points changes the quadrupole splitting by 0.03 mm/s.", "By Löwdin's projections, Sn1's valence shell holds 1.74 s and 2.59 p electrons, of which the p orbital along the axis of Vzz holds 0.84 electrons, and the two across it 0.87 each on average; Sn2's valence shell holds 1.72 s and 2.65 p electrons, of which the p orbital along the axis of Vzz holds 0.85 electrons, and the two across it 0.90 each on average. These counts move charge from anions to cations, so they compare only between sites with like neighbours, and to about 0.03 electron. In our tests an imbalance of under 0.2 electron followed the gradient poorly. In a few test crystals an s electron was worth about +3.6 mm/s of shift, and a p electron −0.4."]}, "run_times": {"this_property": ["r²SCAN single point with electric field gradients, 2 runs (12 atoms): 33 s (320 k-points) and 40 s (672 k-points) on 16 vCPUs (Intel Xeon).", "r²SCAN single point (12 atoms, 320 k-points): 60 s on 16 vCPUs (Intel Xeon).", "Together these used 35 vCPU-minutes."]}}